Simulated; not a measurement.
{"formula": "LuY7O12", "space_group": "I2_12_12_1", "property": "Seebeck coefficient against doping and temperature", "of": {"carriers": "holes"}, "method": {"name": "Boltzmann equation at a constant relaxation time, on r²SCAN's bands with spin–orbit coupling", "program": "The DFT code and BoltzTraP2 26.3.1", "known_error": "In our only tests with gaps over 1 eV in r²SCAN, on three oxides and TiCoSb, whose gaps reach 2.2 eV, it fell short of all 14 measured coefficients, typically by a third."}, "notes": ["r²SCAN puts lutetium's filled 4f level too high, which may make the holes too heavy. In our tests on 66 wide-gap oxides of Lu, their conductivity mass in r²SCAN was typically 1.5 times that on HSE06's bands, and in 20 it was over twice that.", "BoltzTraP2 interpolated the bands from 75 k-points that symmetry leaves distinct, and misses further points near the edges by about 1 meV.", "Each mass is that of one parabolic band with as many holes and the same conductivity or Seebeck coefficient.", "The values without an axis are for grains of all orientations side by side.", "While one sign of carrier conducts, the coefficient depends on how the relaxation time changes with energy, and not on its length. The second set of values has scattering in proportion to the density of states, which in doped crystals missed measurements by more, nearly always falling short, and sometimes had the wrong sign.", "Doping only moves the Fermi level in the static crystal's bands, which is crude at 10²¹ per cm³. Phonon drag and polarons are left out, and whether the crystal can be so doped or so heated isn't calculated.", "The remaining notes are on the crystal's structure and ground state.", "The gap in r²SCAN is typically 20 to 30% too narrow, by our tests."], "caution": "Some of these results are doubtful; see the notes after them.", "values": {"net_doping_per_cm3": [1e+18, 1e+19, 1e+20, 1e+21], "seebeck_coefficient_microvolt_per_K": {"300 K": [700, 502, 303, 106], "600 K": [763, 565, 367, 170], "900 K": [808, 609, 411, 216]}, "seebeck_coefficient_with_scattering_by_density_of_states_microvolt_per_K": {"300 K": [657, 459, 262, 74], "600 K": [739, 541, 343, 150], "900 K": [787, 589, 391, 196]}, "seebeck_coefficient_by_axis_microvolt_per_K": {"a": {"300 K": [694, 496, 297, 90], "600 K": [737, 539, 340, 135], "900 K": [771, 573, 374, 174]}, "b": {"300 K": [730, 532, 336, 160], "600 K": [814, 616, 418, 224], "900 K": [851, 653, 454, 257]}, "c": {"300 K": [702, 503, 306, 124], "600 K": [794, 595, 398, 208], "900 K": [842, 644, 446, 252]}}, "conductivity_over_relaxation_time_1e18_per_ohm_m_s": {"300 K": [0.003, 0.03, 0.29, 2.1], "600 K": [0.0015, 0.015, 0.15, 1.2], "900 K": [0.001, 0.01, 0.1, 0.89]}, "conductivity_over_relaxation_time_by_axis_1e18_per_ohm_m_s": {"a": {"300 K": [0.006, 0.06, 0.58, 4.2], "600 K": [0.0027, 0.027, 0.26, 2.1], "900 K": [0.0015, 0.015, 0.15, 1.3]}, "b": {"300 K": [0.001, 0.01, 0.097, 0.81], "600 K": [0.00072, 0.0072, 0.071, 0.67], "900 K": [0.00061, 0.0061, 0.061, 0.59]}, "c": {"300 K": [0.0019, 0.019, 0.18, 1.3], "600 K": [0.0011, 0.011, 0.11, 0.96], "900 K": [0.00087, 0.0087, 0.087, 0.82]}}, "fermi_level_below_the_valence_band_top_eV": {"300 K": [-0.17, -0.11, -0.05, 0.03], "600 K": [-0.39, -0.27, -0.15, -0.02], "900 K": [-0.62, -0.44, -0.26, -0.08]}, "conductivity_mass_in_electron_masses": {"300 K": [9.5, 9.5, 9.8, 13], "600 K": [19, 19, 19, 23], "900 K": [28, 28, 28, 31]}, "seebeck_mass_in_electron_masses": {"300 K": [4.9, 4.9, 4.9, 3.9], "600 K": [4.0, 4.0, 4.0, 3.7], "900 K": [3.8, 3.8, 3.8, 3.7]}, "highest_power_factor_over_relaxation_time_1e10_W_per_m_K2_s": {"300 K": 3.5, "600 K": 3.7, "900 K": 4.2}, "doping_at_that_power_factor_per_cm3": {"300 K": 4e+20, "600 K": 7e+20, "900 K": 1e+21}, "seebeck_coefficient_at_that_power_factor_microvolt_per_K": {"300 K": 195, "600 K": 196, "900 K": 216}, "gap_of_these_bands_eV": 4.43}, "structure": {"cell": {"a": 10.577, "b": 10.575, "c": 10.584}, "sites": [["Lu", "4a", 0.033, 0, 0.25], ["Y", "4a", 0.5325, 0, 0.25], ["Y", "4b", 0.25, 0.0313, 0], ["Y", "4b", 0.25, 0.5325, 0], ["Y", "4c", 0, 0.25, 0.4664], ["Y", "4c", 0, 0.25, 0.9685], ["Y", "8d", 0.2485, 0.2502, 0.2491], ["O", "8d", 0.1069, 0.1487, 0.1215], ["O", "8d", 0.1101, 0.3478, 0.6199], ["O", "8d", 0.1181, 0.3929, 0.3466], ["O", "8d", 0.1205, 0.1093, 0.8487], ["O", "8d", 0.1512, 0.1199, 0.3894], ["O", "8d", 0.1518, 0.3796, 0.8912]], "relaxed_in": "r²SCAN", "starting_structure": "a guess, made by putting other elements into another crystal's structure, and relaxing or resizing it with learned potentials"}, "ground_state": {"method": "r²SCAN", "program": "dft", "energy_above_hull_meV_per_atom": 1, "magnetic_order": "none"}, "notes_on_the_results": {"notes": ["The holes are so heavy that they may hop rather than move in bands, which the calculation assumes.", "The bands have a gap of 4.43 eV, against a gap of 4.54 eV without spin–orbit coupling.", "Within 0.3 eV of their top, the valence bands have maxima at a point near k = (0, 0.5, 0) (one valley, in one spin–orbit branch), at the zone-boundary point k = (0, 0, 1) (one valley, in one spin–orbit branch, 0.02 eV lower), at a point near k = (0.02, 0, 0.65) (one valley, in one spin–orbit branch, 0.06 eV lower), at a point near k = (0, 0, 0.67) (2 valleys, in one spin–orbit branch, 0.07 eV lower) and further off at other points. Here k is in the reciprocal axes of the conventional cell. Valleys with a barrier of under 15 meV between them count as one. Where the coupling parts the spins, a valley that is named for a point may lie beside it.", "The highest power factor is sought among the dopings of 10¹⁷ to 10²¹ per cm³ that give the coefficient the carriers' own sign, and leave the Fermi level within 0.5 eV of the gap. At 900 K it is still rising at one of those limits."]}, "run_times": {"this_property": ["r²SCAN+SOC single point with band energies, 3 runs (40 atoms, 3×3×3 k-mesh): from 2.3 min (bands at 17 k-points) to 3.4 min (bands at 59 k-points) on 16 vCPUs (Intel Xeon), summing to 8.7 min.", "BoltzTraP2, band interpolation and Boltzmann transport (40 atoms, 78 bands, 75 irreducible k-points): 14 s on 4 vCPUs (AMD EPYC).", "BoltzTraP2, band interpolation and search for valleys (40 atoms, 78 bands, 75 irreducible k-points): 3 s on 4 vCPUs (AMD EPYC).", "Together these used 2.3 vCPU-hours."]}}